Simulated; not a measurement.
{"formula": "Cs2K2SI2", "space_group": "I4/mmm", "property": "band gap", "method": {"name": "HSE06, without phonons or spin–orbit coupling, but for the values that name the coupling", "program": "dft", "known_error": "In our tests on 150 semiconductors to which it gave 1 to 4 eV, HSE06 missed the measured gap by 0.3 eV on average, and was up to about 1 eV too narrow in ionic ones."}, "notes": ["The change that spin–orbit coupling makes to the gap is from HSE06 made self-consistent with it."], "structure": {"cell": {"a": 5.869, "c": 19.491}, "sites": [["Cs", "4e", 0, 0, 0.1669], ["K", "4c", 0, 0.5, 0], ["S", "2a", 0, 0, 0], ["I", "4e", 0, 0, 0.3677]], "relaxed_in": "r²SCAN+rVV10", "starting_structure": "a calculated one from the Alexandria database"}, "values": {"band_gap_eV": 2.52, "gap_type": "direct", "valence_top_at": "Γ", "conduction_bottom_at": "Γ", "least_direct_gap_eV": 2.52, "band_gap_with_spin_orbit_eV": 2.49, "least_direct_gap_with_spin_orbit_eV": 2.49}, "ground_state": {"method": "r²SCAN+rVV10", "program": "dft", "energy_above_hull_meV_per_atom": 84, "band_gap_eV": 1.89, "band_gap_with_spin_orbit_eV": 1.87, "magnetic_order": "none"}, "run_times": {"this_property": ["HSE06 single point with band energies (7 atoms, 32 k-points, bands at 2 k-points): 16 s on 16 vCPUs (Intel Xeon).", "HSE06 single point (7 atoms, 16 k-points): 5 s on 16 vCPUs (Intel Xeon).", "HSE06+SOC single point (7 atoms, 16 k-points): 59 s on 16 vCPUs (Intel Xeon).", "Together these used 21 vCPU-minutes."]}}